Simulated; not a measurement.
{"formula": "Mg13Ir3", "space_group": "R-3c", "property": "surface energy and work function", "of": {"face": "(1 0 -1 1)", "terminations": ["2 Mg, with Mg at 0.13 Å beneath it as cut", "Mg, with Mg2Ir at 0.20 Å beneath it as cut"]}, "method": {"name": "r²SCAN on a slab", "program": "dft", "known_error": "In our r²SCAN tests, work functions were 0.2 eV too low on average and up to 0.7 (37 faces of 16 crystals), and five elements' mean surface energies within 21% of measurement; compounds' are untested."}, "notes": ["The surface stress is rough: in our test on one face of a metal, it went from 0.8 to 1.9 N/m with the mesh and the thickness.", "The cut breaks 24.3 Mg–Mg (2.91 to 3.19 Å) and 11.6 Mg–Ir (2.69 to 2.82 Å) bonds per nm², for the two new faces together.", "The slab's two sides differ, so its energy and stress are their means, and any pair of numbers is in the order of the terminations.", "The slab is bare and stoichiometric. A learned potential (PET-OMat) chose its cut and starting positions, from which r²SCAN relaxed it, with its middle held. A reconstruction may have been missed, and no other thickness was tried.", "The values leave out spin–orbit coupling."], "caution": "Some of these results are doubtful; see the notes after them.", "values": {"mean_surface_energy_J_per_m2": 1.06, "work_function_eV": [3.7, 3.54], "mean_tensile_surface_stress_averaged_over_directions_N_per_m": 0.9, "outer_atoms_move_out_from_slab_middle_A": [{"Mg": {"least": -0.17, "greatest": 0.24}}, {"Mg": 0.32}]}, "structure": {"cell": {"a": 15.983, "c": 8.436}, "sites": [["Mg", "6a", 0, 0, 0.25], ["Mg", "18d", 0.5, 0, 0], ["Mg", "18e", 0.3686, 0, 0.25], ["Mg", "36f", 0.0318, 0.1757, 0.0789], ["Ir", "18e", 0.8279, 0, 0.25]], "relaxed_in": "r²SCAN", "starting_structure": "a measured one from the Crystallography Open Database", "slab": {"atoms": 64, "thickness_A": 14.4, "surface_cell": {"a": 9.65, "b": 9.65, "gamma": 111.9}}}, "ground_state": {"method": "r²SCAN", "program": "dft", "energy_above_hull_meV_per_atom": 20, "magnetic_order": "none"}, "notes_on_the_results": {"notes": ["Relaxing moves Mg atoms by up to 1.0 Å, so the values are of a face that has rearranged, and may no longer end as it was cut.", "Another cut of this face gives 1.09 J/m², as the mean of its two sides."]}, "run_times": {"this_property": ["The learned potential PET-OMat, first guess at the structure, which DFT may not use (32 atoms): 10 s on 4 vCPUs (AMD EPYC).", "The learned potential PET-OMat, screening and relaxations of candidate slabs, 4 runs: from 82 s (at most 112 atoms, 1 face) to 6.5 min (at most 112 atoms, 7 faces) on 16 vCPUs (AMD EPYC), summing to 15 min.", "r²SCAN relaxation in a fixed cell, 6 runs (cell with vacuum): from 2.0 min (64 atoms, 16 k-points, 4 steps) to 5.4 min (96 atoms, 12 k-points, 10 steps) on 16 vCPUs (AMD EPYC), summing to 19 min.", "r²SCAN single point, 9 runs: from 54 s (32 atoms, 324 k-points) to 3.4 min (32 atoms, 408 k-points) on 16 vCPUs (AMD EPYC), summing to 19 min.", "Together these used 14 vCPU-hours.", "These runs were for 6 cuts of its faces together."]}}